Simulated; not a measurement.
{"film": "amorphous In–Zn oxide (In:Zn = 1:5)", "defect": "one added H", "method": "Plane-wave PAW DFT in VASP 6.6.1, with the potentials In_d, Ga_d_GW, Zn, O and H, at 450 eV, in a periodic amorphous cell of about 72 metal atoms, made self-consistent at the one k-point (¼, ¼, ¼). Each run begins with a rough one in PBEsol, which in a charged cell gives a BRMIX warning, as it starts from neutral atoms. Every run is a single point at a structure that r²SCAN relaxed in our DFT code, in a cell that a learned potential had quenched. A defect's structure is a minimum from a search about one site. It needn't be the lowest there, nor its charge the stable one. The cell has one defect for about 100 O, and a uniform background cancels any charge. Its O are matched to the perfect film's by the least movement, which also names any vacant site, and a distance from the defect is from the nearest of that site and its H. r²SCAN and LAK are meta-GGAs, and HSE06 is a screened hybrid. A quadrupole coupling, as NMR sees it, is C_Q = eQV_zz/h, where V_zz is the largest principal value in size of the electric field gradient at the nucleus, with the atoms at rest and no spin. η is that tensor's asymmetry, from 0 to 1, and near 1 the sign of C_Q means little. Q is 2.85783 for ²H, −25.58 for ¹⁷O, 772 for ¹¹⁵In, 107 for ⁷¹Ga and 122 for ⁶⁷Zn, in mb (Pyykkö, Mol. Phys. 116, 1328, 2018), the last good to 8%. The cores are frozen, so their polarisation is left out. The atoms described are any H, any hydroxyl's O, the nearest metal to any H on metal and, where electrons are trapped, the nearby metal or pair of metals whose spheres gain most s electrons in r²SCAN. Beside an H, those must also match the metals that hold the electrons in our DFT code. If that leaves no O or no metal, the most changed one is added, which is that within 4 Å whose 1s level the defect moves most, up or down. In, Ga and Zn count as bonded to O within 2.65, 2.35 and 2.5 Å, and to H within 2.45, 2.2 and 2.25, and H to O within 1.3.", "film's_making": "The film is modelled by 6 cubic, periodic and stoichiometric cells of 150 atoms, with no surface and no hydrogen of their own. A learned potential cooled each from a melt, at 30 K/ps from 1,900 to 700 K, at no pressure. Most compositions were cooled more slowly, but those like this one then tend to crystallise. 2 more of this film's cells were dropped for beginning to crystallise. r²SCAN relaxed the cells to zero pressure, though a cube keeps a shear stress of about 1 GPa, and aged them: it put a vacancy (neutral, and +2) or a proton at each O, or a hydride beside each metal atom, relaxed, undid that and relaxed again, and kept any form that was over 0.04 eV lower with no O–O or metal–metal bond. A wider search can still find lower ones. A sputtered or ALD film isn't made so, and its structure may differ.", "known_errors": "Against PySCF's r²SCAN with all electrons in 11 small molecules, the gradients at In, Ga and Zn were on average 10 to 12% too small with the usual potentials, and 2 to 4% with semicore ones, which free the next s and p shells. With either they were about 4% too small at O, and 3% too large at H. In four cells of amorphous InGaZnO₄, semicore potentials raised In's by 10%, Ga's by 9% and Zn's by 4%. No value here is corrected for that. In five defects' cells with the usual potentials, a cutoff of 600 eV or four k-points moved an element's in r²SCAN by under 1% on average. No larger cell was tried, and no second code has repeated a film.", "lab_check": "Against seven measured couplings of Zn, Ga and O in crystalline oxides and hydroxides, r²SCAN's median miss was 20%, which misses our bar of 15%, LAK's 20% and HSE06's 18%. r²SCAN's were 20 to 26% too small at three Ga, 43% at the one Zn, and up to 17% too large at three O. With semicore potentials, which we tried afterwards, its median miss was 18%. We found none at In or H, or in a film.", "series": "Quadrupole couplings: added H atoms in amorphous In–Zn oxide (In:Zn = 1:5)", "cell": {"name": "cell 4, site 113", "atoms_with_no_defect": "In12 Zn60 O78", "side_Å": 12.29, "film's_density_g/cm³": 5.92}, "charge": "+1", "hydrogen_is": "a hydroxyl", "atoms_within_4_Å_of_the_defect_or_described_below,_by_their_numbers_in_this_cell,_xyz_in_Å": "H 150: 0.00 0.00 0.00; O 129: -1.00 0.16 0.18; O 146: 1.33 -0.60 -0.16; Zn 59: -1.58 -0.90 -1.42; Zn 70: -1.01 -0.39 2.07; Zn 33: -1.65 1.80 -0.80; Zn 46: 0.92 -2.34 0.65; Zn 31: 2.51 0.41 0.96; In 11: 1.75 -0.71 -2.20; O 75: -0.22 2.90 -0.17; Zn 20: 0.83 2.44 1.37; O 140: -0.10 -1.84 -2.35; O 113: 0.31 -1.79 2.44; O 143: -1.70 0.75 -2.52; O 99: 1.45 1.38 -2.60; O 131: 1.73 1.05 2.60; O 103: 2.66 2.21 0.08; Zn 32: 1.45 2.88 -1.33; O 112: -2.46 -1.72 1.87; O 138: -0.65 -3.48 0.14; O 102: -1.28 0.98 3.42; Zn 34: 1.81 -0.85 3.27; O 145: -3.15 -1.96 -1.12; Zn 24: -0.21 1.40 -3.64", "nuclei": [{"nucleus": "²H of atom 150", "is": "a hydroxyl's H", "neighbours_(and_how_many_O_each_metal_has)": "nearest O at 1.032 and 1.47 Å; its O has Zn at 1.97 Å (4 O), Zn at 2.01 Å (4 O), Zn at 2.02 Å (4 O)", "C_Q_MHz": {"r²SCAN": 0.129, "LAK": 0.123, "HSE06": 0.128}, "η": {"r²SCAN": 0.11, "LAK": 0.12, "HSE06": 0.11}}, {"nucleus": "¹⁷O of atom 129", "is": "a hydroxyl's O", "neighbours_(and_how_many_O_each_metal_has)": "Zn at 1.97 Å (4 O), Zn at 2.01 Å (4 O), Zn at 2.02 Å (4 O); H at 1.032 Å", "from_the_defect_Å": 1.03, "in_the_perfect_film": "Zn at 1.91 Å (4 O), Zn at 1.96 Å (4 O), Zn at 2.01 Å (4 O), Zn at 2.24 Å (4 O)", "moved_from_there_Å": 0.23, "in_the_perfect_film_in_r²SCAN": {"C_Q_MHz": 3.76, "η": 0.38}, "C_Q_MHz": {"r²SCAN": 3.31, "LAK": 3.4, "HSE06": 3.37}, "η": {"r²SCAN": 0.69, "LAK": 0.85, "HSE06": 0.69}}, {"nucleus": "⁶⁷Zn of atom 70", "is": "the most changed metal within 4 Å", "neighbours": "O at 1.94, 1.97, 1.97 and 1.99 Å; nearest metal Zn at 2.76 Å", "from_the_defect_Å": 2.33, "in_the_perfect_film": "O at 1.91, 1.91, 2.01 and 2.03 Å; nearest metal Zn at 2.64 Å", "moved_from_there_Å": 0.27, "in_the_perfect_film_in_r²SCAN": {"C_Q_MHz": -19.0, "η": 0.88}, "C_Q_MHz": {"r²SCAN": 13.3, "LAK": 13.6, "HSE06": 13.5}, "η": {"r²SCAN": 0.63, "LAK": 0.64, "HSE06": 0.66}}], "other_atoms_within_4_Å": {"columns": "the atom (and its neighbours), its distance from the defect in Å, C_Q in MHz in the perfect film in r²SCAN, the same here in r²SCAN, LAK and HSE06, and η here in r²SCAN", "rows": ["O 146 (InZn2, was InZn3) 1.47 2.24 2.28 2.06 2.40 0.82", "Zn 59 (4 O) 2.31 -10.7 13.2 13.5 13.6 0.96", "Zn 33 (4 O) 2.57 23.1 22.6 23.0 -23.5 1.00", "Zn 46 (4 O) 2.60 31.7 17.2 17.6 17.6 0.48", "Zn 31 (4 O) 2.72 -16.5 19.0 19.3 19.4 0.03", "In 11 (5 O) 2.90 128 192 190 201 0.33", "O 75 (Zn4) 2.91 1.81 -2.75 -2.65 -2.81 0.42", "Zn 20 (4 O) 2.92 32.6 33.9 34.6 34.7 0.59", "O 140 (InZn3) 2.99 -1.82 -1.57 -1.48 -1.70 0.20", "O 113 (Zn4) 3.05 1.30 -1.17 -1.17 -1.20 0.46", "O 143 (Zn4) 3.14 3.22 3.16 3.02 3.26 0.61", "O 99 (InZn3) 3.28 -3.23 -2.92 -2.81 -3.06 0.08", "O 131 (Zn4) 3.29 4.31 4.18 3.96 4.32 0.11", "O 103 (InZn4, was Zn4) 3.46 1.03 1.01 0.97 1.02 0.93", "Zn 32 (4 O) 3.49 -16.8 -15.6 -16.0 -16.3 0.93", "O 112 (Zn4) 3.54 1.19 1.47 1.39 1.49 0.08", "O 138 (Zn4) 3.54 -1.52 2.72 2.59 2.80 0.27", "O 102 (InZn3) 3.78 2.06 2.03 1.86 2.12 0.14", "Zn 34 (4 O) 3.83 5.4 6.0 6.1 6.0 0.58", "O 145 (Zn4) 3.88 -2.31 -2.14 -2.05 -2.22 0.86", "Zn 24 (4 O) 3.91 -11.4 -12.5 -12.6 -12.9 0.21"]}, "run_times": ["r²SCAN ground state, with core levels and field gradients, in VASP, 2 runs (150 to 151 atoms): 434 to 481 s each on 16 vCPUs (AMD EPYC).", "LAK ground state, with core levels and field gradients, in VASP (151 atoms): 434 s on 16 vCPUs (AMD EPYC).", "HSE06 ground state, with core levels and field gradients, in VASP (151 atoms): 1,479 s on 16 vCPUs (AMD EPYC)."]}